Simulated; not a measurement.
{"formula": "Th6PSe3S2", "space_group": "C2/m", "property": "plasma frequency and Fermi velocity", "method": {"name": "r²SCAN+rVV10", "program": "The DFT code and BoltzTraP2 26.3.1", "known_error": "In our tests on 28 metals, its plasma frequencies missed the measured ones by 13% in the median and were mostly too high, most of all in the magnets Fe and FeSn, at 1.7 and 2.6 times the measured."}, "notes": ["The sums over the Fermi surface are at 300 K, without spin–orbit coupling. The plasma frequency is Drude's, unscreened. All electrons are taken to have one mean free path λ, which isn't calculated. Correlations that make electrons heavier are left out."], "caution": "Some of these results are doubtful; see the notes after them.", "structure": {"cell": {"a": 7.063, "b": 12.299, "c": 7.282, "beta": 109.09}, "sites": [["Th", "4i", 0.2567, 0, 0.7697], ["Th", "8j", 0.2438, 0.1664, 0.2319], ["P", "2a", 0, 0, 0], ["Se", "2d", 0, 0.5, 0.5], ["Se", "4h", 0, 0.1651, 0.5], ["S", "4g", 0, 0.3328, 0]], "relaxed_in": "r²SCAN+rVV10", "starting_structure": "a calculated one from the Alexandria database"}, "values": {"plasma_frequency_eV": 4.35, "rms_fermi_velocity_1e5_m_per_s": 5.56, "resistivity_times_mean_free_path_1e-16_ohm_m2": 15.6, "lowest_plasma_frequency_eV": 3.96, "highest_plasma_frequency_eV": 4.61, "resistivity_times_mean_free_path_along_best_axis_1e-16_ohm_m2": 14.1, "resistivity_times_mean_free_path_along_worst_axis_1e-16_ohm_m2": 18.6}, "ground_state": {"method": "r²SCAN+rVV10", "program": "dft", "energy_above_hull_meV_per_atom": 0, "magnetic_order": "none"}, "notes_on_the_results": {"notes": ["The plasma frequency is 4.61 eV along b, 4.45 along a and 3.96 normal to the ab plane, with a root mean square of 4.35. On their own k-mesh, these sums have 0.58 states per eV and atom at the Fermi level.", "The resistivity times λ is 14.1 × 10⁻¹⁶ Ω m² along b, 14.8 at 5° from a and 18.6 at 5° from the normal to the ab plane, with a harmonic mean of 15.6.", "A check of the slopes at some points suggests that the interpolation makes the plasma frequency about 6% too low."]}, "run_times": {"this_property": ["r²SCAN+rVV10 single point with band energies, 23 runs (12 atoms, 180 k-points): from 29 s (bands at 88 k-points) to 3.8 min (bands at 1,293 k-points) on 16 vCPUs, summing to 31 min.", "BoltzTraP2, band interpolation and Boltzmann transport, 4 runs (12 atoms, 10 bands): from 5 s (88 irreducible k-points) to 19 s (1,573 irreducible k-points) on 4 vCPUs (AMD EPYC), summing to 38 s.", "BoltzTraP2, band interpolation and Boltzmann transport, 2 runs (12 atoms, 10 bands): 53 s (4,395 irreducible k-points) and 10 min (11,632 irreducible k-points) on 32 vCPUs (AMD EPYC).", "Together these used 14 vCPU-hours."]}}